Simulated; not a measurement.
{"film": "amorphous Ga–Zn oxide (Ga:Zn = 5:1)", "defect": "none", "method": "Plane-wave PAW DFT in VASP 6.6.1, with the potentials In_d, Ga_d_GW, Zn, O and H, at 450 eV, in a periodic amorphous cell of about 72 metal atoms, made self-consistent at the one k-point (¼, ¼, ¼). Each run begins with a rough one in PBEsol, which in a charged cell gives a BRMIX warning, as it starts from neutral atoms. Every run is a single point at a structure that r²SCAN relaxed in our DFT code, in a cell that a learned potential had quenched. r²SCAN and LAK are meta-GGAs, and HSE06 is a screened hybrid. A shift is a core electron's binding energy, as XPS sees it, less its element's mean in the perfect cell. An initial-state shift has no hole, and is that of the depth of r²SCAN's 1s level, for the metals too. A shift with the hole comes from the cost in total energy of taking an electron from one atom's O 1s, In 3d, Ga 2p or Zn 2p shell and out of the cell, while the valence electrons relax, without spin, and the atoms and the other core electrons are held. That cost less the 1s level's depth is set against its mean over eight O, or two atoms of that metal, drawn at random from the perfect cell, and the difference is added to the initial-state shift. So a cell's drawn atoms of one element have the same mean shift in every method, and the methods' agreement on the metals is partly by construction. The crystals were relaxed in r²SCAN in VASP, and then run likewise. In, Ga and Zn count as bonded to O within 2.65, 2.35 and 2.5 Å, and to H within 2.45, 2.2 and 2.25, and H to O within 1.3.", "film's_making": "The film is modelled by 8 cubic, periodic and stoichiometric cells of 174 atoms, with no surface and no hydrogen of their own. A learned potential cooled each from a melt, at 10 K/ps from 1,900 to 700 K, at no pressure. r²SCAN relaxed the cells to zero pressure, though a cube keeps a shear stress of about 1 GPa, and aged them: it put a vacancy (neutral, and +2) or a proton at each O, or a hydride beside each metal atom, relaxed, undid that and relaxed again, and kept any form that was over 0.04 eV lower with no O–O or metal–metal bond. A wider search can still find lower ones. A sputtered or ALD film isn't made so, and its structure may differ.", "known_errors": "An initial-state shift can have the wrong sign beside a defect: in our first 450 or so defects, r²SCAN's hole added 0.4 to 1.0 eV at a hydroxyl, and took 0.3 to 1.0 eV from a metal with trapped electrons, 0.2 ± 0.1 from a hydride's metal and 0.1 ± 0.2 from an O beside a vacancy. Beside a charged defect that was alone, with no free carriers, the shifts would be roughly 0.2 eV higher for each positive charge and lower for each negative one, which can be 100% of them, and that isn't added. The few drawn atoms leave the zero of the shifts with a hole unsure by about 0.04 eV, or 8% of a shift of 0.5 eV. In five defects' cells, a cutoff of 600 eV or four k-points moved r²SCAN's shifts by at most 0.01 eV, or 2% of their mean size. Between gases, such shifts were within about 5% of those of PySCF with all electrons, though each metal had only two or three gases. No larger cell was tried, and no second code has repeated a film.", "lab_check": "Against hydroxyls' measured O 1s shifts in eight crystalline hydroxides and oxyhydroxides, r²SCAN's were 14% (0.16 eV) off on average, mostly too small, which passes our bar of 25%. LAK's and HSE06's were 12% off. In amorphous InGaZnO₄, ZnGa₂O₄ and ZnAl₂O₄, seven separations of O 1s from a metal's line, less the same in that metal's own oxide, were 92% (0.23 eV) off in r²SCAN, which misses that bar, though the sources themselves scatter by 0.1 to 0.3 eV. The shifts of metal–metal bonds in GaSe and InSe had the right sign and were 33% too small, but are too few for a test. No shift at a vacancy or a hydride was checked.", "series": "XPS shifts: perfect cells of amorphous Ga–Zn oxide (Ga:Zn = 5:1)", "cell": {"name": "cell 2", "atoms": "Ga60 Zn12 O102", "side_Å": 12.89, "film's_density_g/cm³": 5.2}, "atoms": [{"line": "Ga 2p of atom 48", "neighbours": "O at 1.80, 1.84, 1.85 and 1.89 Å; nearest metal Ga at 3.01 Å", "initial-state_shift_in_r²SCAN_eV": -0.02, "shift_with_the_hole_eV": {"r²SCAN": -0.03, "LAK": -0.02, "HSE06": -0.03}}, {"line": "Ga 2p of atom 59", "neighbours": "O at 1.81, 1.86, 1.90, 1.91 and 2.10 Å; nearest metal Ga at 2.90 Å", "initial-state_shift_in_r²SCAN_eV": -0.03, "shift_with_the_hole_eV": {"r²SCAN": -0.03, "LAK": -0.03, "HSE06": -0.03}}, {"line": "Zn 2p of atom 66", "neighbours": "O at 1.90, 1.96, 1.97, 2.13 and 2.29 Å; nearest metal Ga at 3.16 Å", "initial-state_shift_in_r²SCAN_eV": -0.45, "shift_with_the_hole_eV": {"r²SCAN": -0.45, "LAK": -0.46, "HSE06": -0.46}}, {"line": "Zn 2p of atom 71", "neighbours": "O at 1.92, 1.94, 2.03 and 2.08 Å; nearest metal Ga at 3.07 Å", "initial-state_shift_in_r²SCAN_eV": -0.14, "shift_with_the_hole_eV": {"r²SCAN": -0.14, "LAK": -0.13, "HSE06": -0.13}}, {"line": "O 1s of atom 72", "neighbours_(and_how_many_O_each_metal_has)": "Ga at 1.84 Å (5 O), Ga at 1.85 Å (4 O), Ga at 1.94 Å (5 O), Ga at 2.30 Å (5 O)", "initial-state_shift_in_r²SCAN_eV": -0.12, "shift_with_the_hole_eV": {"r²SCAN": -0.04, "LAK": -0.09, "HSE06": -0.04}}, {"line": "O 1s of atom 104", "neighbours_(and_how_many_O_each_metal_has)": "Ga at 1.77 Å (4 O), Ga at 1.79 Å (4 O)", "initial-state_shift_in_r²SCAN_eV": -0.91, "shift_with_the_hole_eV": {"r²SCAN": -0.89, "LAK": -0.88, "HSE06": -0.92}}, {"line": "O 1s of atom 108", "neighbours_(and_how_many_O_each_metal_has)": "Ga at 1.79 Å (4 O), Ga at 1.88 Å (4 O), Ga at 1.91 Å (5 O)", "initial-state_shift_in_r²SCAN_eV": 0.72, "shift_with_the_hole_eV": {"r²SCAN": 0.82, "LAK": 0.82, "HSE06": 0.86}}, {"line": "O 1s of atom 110", "neighbours_(and_how_many_O_each_metal_has)": "Ga at 1.85 Å (4 O), Ga at 1.87 Å (5 O), Zn at 2.08 Å (4 O)", "initial-state_shift_in_r²SCAN_eV": 0.07, "shift_with_the_hole_eV": {"r²SCAN": -0.08, "LAK": -0.06, "HSE06": -0.09}}, {"line": "O 1s of atom 127", "neighbours_(and_how_many_O_each_metal_has)": "Ga at 1.84 Å (4 O), Ga at 1.87 Å (4 O), Ga at 1.93 Å (5 O)", "initial-state_shift_in_r²SCAN_eV": 0.09, "shift_with_the_hole_eV": {"r²SCAN": 0.1, "LAK": 0.1, "HSE06": 0.1}}, {"line": "O 1s of atom 138", "neighbours_(and_how_many_O_each_metal_has)": "Ga at 1.81 Å (4 O), Ga at 1.85 Å (4 O), Zn at 1.99 Å (4 O)", "initial-state_shift_in_r²SCAN_eV": 0.17, "shift_with_the_hole_eV": {"r²SCAN": 0.18, "LAK": 0.16, "HSE06": 0.17}}, {"line": "O 1s of atom 156", "neighbours_(and_how_many_O_each_metal_has)": "Ga at 1.81 Å (4 O), Ga at 1.93 Å (5 O), Ga at 1.95 Å (5 O)", "initial-state_shift_in_r²SCAN_eV": -0.12, "shift_with_the_hole_eV": {"r²SCAN": -0.15, "LAK": -0.14, "HSE06": -0.15}}, {"line": "O 1s of atom 157", "neighbours_(and_how_many_O_each_metal_has)": "Ga at 1.82 Å (4 O), Ga at 1.85 Å (4 O), Zn at 2.05 Å (5 O)", "initial-state_shift_in_r²SCAN_eV": -0.07, "shift_with_the_hole_eV": {"r²SCAN": -0.08, "LAK": -0.07, "HSE06": -0.1}}], "initial-state_shifts_of_all_its_atoms_in_r²SCAN_eV": {"Ga": {"atoms": 60, "standard_deviation": 0.3, "least": -0.95, "most": 0.54, "mean_by_neighbours,_where_three_or_more_have_them": {"the 39 with 4 O": 0.02, "the 21 with 5 O": -0.04}}, "Zn": {"atoms": 12, "standard_deviation": 0.24, "least": -0.45, "most": 0.39, "mean_by_neighbours,_where_three_or_more_have_them": {"the 8 with 4 O": 0.08, "the 4 with 5 O": -0.17}}, "O": {"atoms": 102, "standard_deviation": 0.38, "least": -1.23, "most": 0.72, "mean_by_neighbours,_where_three_or_more_have_them": {"the 3 with Ga2": -0.62, "the 40 with Ga2Zn": -0.13, "the 48 with Ga3": 0.14, "the 3 with Ga3Zn": 0.13, "the 4 with Ga4": 0.01}}}, "mean_binding_energy_of_O_1s_less_a_metal_line's,_less_the_same_in_its_crystalline_oxide_eV": {"Ga 2p, against β-Ga₂O₃": {"r²SCAN": -0.05, "LAK": -0.02, "HSE06": -0.05}, "Zn 2p, against ZnO": {"r²SCAN": 0.03, "LAK": 0.07, "HSE06": 0.08}}, "mean_seconds_for_one_hole_on_16_vCPUs,_with_the_last_two_starting_from_r²SCAN's_orbitals": {"the start in PBEsol": 269, "r²SCAN": 316, "LAK": 327, "HSE06": 2986}, "run_times": ["r²SCAN ground state, with core levels and field gradients, in VASP (174 atoms): 493 s on 16 vCPUs (Intel Xeon).", "single points with a core hole in r²SCAN, then LAK, then HSE06, in VASP, 12 runs (174 atoms): 2,547 to 8,044 s each on 16 vCPUs (AMD EPYC, Intel Xeon).", "LAK ground state, with core levels and field gradients, in VASP (174 atoms): 748 s on 16 vCPUs (AMD EPYC).", "HSE06 ground state, with core levels and field gradients, in VASP (174 atoms): 4,267 s on 16 vCPUs (AMD EPYC)."]}